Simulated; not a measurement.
{"formula": "VMn2Pd6", "space_group": "Fmmm", "property": "orbital make-up of the electronic states", "method": {"name": "r²SCAN, with Löwdin's projections of the states", "program": "our DFT code", "known_error": "In our tests on 61 crystals, our DFT code and VASP agreed within 0.05 eV on a centre and 1 point on a share nine times in ten, but another choice of orbitals often changes a share by 10 to 60% of itself, and typically moves a centre by 0.1 eV, or by 0.3 for an early metal's d and 0.7 for a metal's p."}, "notes": ["Our DFT code projects the states on free atoms' orbitals, made orthogonal by Löwdin's method, and our own script averages over energy, so counts and shares are approximate.", "A shell's centre is the mean energy of the middle 80% of its filled states, over all its element's atoms, and its marks are the means around their 10% and 90% points. Its count includes its share of the bonds, so a formally empty shell has one too.", "Energies are from the Fermi level, and states are counted down to −12 eV, or −17 for V 3d. A shell may have gaps between its marks, so its centre is a mean and needn't be a level. Weight in a distant band can pull a mark far out, and the centre too.", "Densities of states are of both spins, and are converged to about 5%, except beside narrow peaks and in dips. Those at the Fermi level are averaged over about 0.1 eV, so beside a steep edge they take in its tail.", "The rest of the states lies in shells that aren't named, such as most elements' outer s, or in no orbital, as between the atoms. Most metals' empty p shells aren't projected on, so their neighbours' counts and shares take in part of that weight.", "The remaining notes are on the crystal's structure and ground state.", "r²SCAN can give a metal moments that are too large, or that the real one lacks, and can choose the wrong order."], "caution": "The crystal's structure or ground state is in some doubt; see the notes after the results.", "structure": {"cell": {"a": 3.951, "b": 11.331, "c": 11.819}, "sites": [["V", "4a", 0, 0, 0], ["Mn", "8i", 0, 0, 0.3334], ["Pd", "8h", 0, 0.3404, 0], ["Pd", "16m", 0, 0.1605, 0.1655]], "relaxed_in": "r²SCAN", "starting_structure": "a calculated one from the Alexandria database"}, "values": {"filled_shells": {"V 3d": {"electrons_per_atom": 3.7, "centre_eV": -1.88, "lower_mark_eV": -4.5, "upper_mark_eV": -0.3}, "Mn 3d": {"electrons_per_atom": 5.5, "centre_eV": -3.13, "lower_mark_eV": -4.8, "upper_mark_eV": -1.2}, "Pd 4d": {"electrons_per_atom": 9.4, "centre_eV": -2.96, "lower_mark_eV": -4.8, "upper_mark_eV": -1.1}}, "states_at_the_fermi_level_per_eV_per_atom": 0.35, "mean_states_per_eV_per_atom_in_ranges_from_the_fermi_level": {"−1.5 to 0 eV": 1.06, "−0.3 to 0 eV": 0.57, "0 to 0.3 eV": 0.39, "0 to 1.5 eV": 0.49}, "shares_at_the_fermi_level_percent": {"Pd 4d": 42, "V 3d": 20, "Mn 3d": 11, "the rest": 28}, "states_at_the_fermi_level_per_eV_per_atom_of_its_element": {"V 3d": 0.63, "Mn 3d": 0.17, "Pd 4d": 0.22}}, "ground_state": {"method": "r²SCAN", "program": "our DFT code", "energy_above_hull_meV_per_atom": 27, "magnetic_order": "antiferromagnetic"}, "notes_on_the_results": {"notes": ["Within 1.5 eV of the Fermi level the density of states, per eV and atom and averaged over about 0.1 eV, is highest (1.69) at the lower end of that range. Within 1.5 eV of the Fermi level it is lowest (0.33) at +0.05 eV.", "The remaining notes are on the crystal's structure and ground state.", "The crystal's relaxation moved far from the starting structure."]}, "run_times": {"this_property": ["Our DFT code, r²SCAN single point with density of states (18 atoms, 225 k-points, 1,088-point k-mesh for the density of states, spin-polarised): 2.4 min on 16 vCPUs (Intel Xeon)."]}}